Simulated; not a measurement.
{"formula": "YbPO4", "space_group": "I4_1/a", "property": "magnetic ground state among collinear orders", "method": {"name": "r²SCAN", "program": "dft", "known_error": "On compounds of Ce, Yb and the actinides in our tests, it told rightly whether a magnet has a net moment or is an antiferromagnet in 29 of 41, and gave moments to 30 of 43 that have no magnetic order. Its competing phases and elements may have used any of our builds. Put on one zero, their energies agreed within 0.13 meV per atom in nine of ten, but about one magnetic run in fifty ended in another state."}, "notes": ["The moments are spins alone, and a site's is that within a sphere whose radius is about 0.4 of its atom's shortest bond.", "The values with spin–orbit coupling rest on a further run, with no atom moved and the spins started along c. All the others leave it out.", "A real form can lie above another if it is made at high pressure or temperature. DFT can also misrank two forms, as r²SCAN puts rutile above anatase, and hcp Co above bcc.", "r²SCAN binds trivalent Yb too weakly, by about 0.6 eV for each Yb atom beyond its usual error, and divalent YbCl₂ by 0.4, in our tests against measurement. It also puts Yb's filled 4f levels too high, which narrows the gap of a compound of divalent Yb or closes it.", "Beside the open 4f shell of trivalent Ce, Eu or Yb, the gap in r²SCAN usually opens at the 4f levels, and was 4 to 8 times too narrow in our tests on five oxides.", "With spin–orbit coupling a gap in r²SCAN is usually too narrow, so it needn't be nearer the real one than the gap without."], "caution": "Some of these results are doubtful; see the notes after them.", "values": {"magnetic_order": "ferromagnetic", "kind_of_order_is_decided_in_this_method": false, "net_moment_μB_per_formula_unit": 1.0, "magnetisation_T": 0.19, "site_moments_μB": {"Yb": 0.95}, "with_spin_orbit": {"sizes_of_spin_moments_μB": {"Yb": 0.77}, "net_spin_moment_μB_per_formula_unit": 0.86}, "without_it_on_the_same_k_points": {"sizes_of_spin_moments_μB": {"Yb": 0.95}, "net_spin_moment_μB_per_formula_unit": 1.0}, "list_of_orders": [{"order": "parallel spins", "energy_meV_per_magnetic_atom": 0}, {"order": "spins opposed in 1/4 of the Yb–Yb pairs at 3.65 Å and half at 4.78 Å", "energy_meV_per_magnetic_atom": 0.2}, {"order": "spins opposed in half of the Yb–Yb pairs at 3.65 Å and none at 4.78 Å", "energy_meV_per_magnetic_atom": 0.2}, {"order": "spins opposed in half of the Yb–Yb pairs at 3.65 Å and all at 4.78 Å", "energy_meV_per_magnetic_atom": 0.3}, {"order": "spins opposed in all of the Yb–Yb pairs at 3.65 Å and none at 4.78 Å", "energy_meV_per_magnetic_atom": 0.4}]}, "structure": {"origin_choice": 2, "cell": {"a": 4.781, "c": 11.015}, "sites": [["Yb", "4a", 0, 0.25, 0.125], ["P", "4b", 0, 0.25, 0.625], ["O", "16f", 0.1278, 0.0076, 0.6998]], "relaxed_in": "r²SCAN", "starting_structure": "a calculated one from the Materials Project"}, "ground_state": {"method": "r²SCAN", "program": "dft", "energy_above_hull_meV_per_atom": 66}, "notes_on_the_results": {"notes": ["By their coarse meshes of k-points, the list's energies can be several meV off.", "The lowest orders that were compared lie within 1 meV per magnetic atom of each other, so in this method the crystal would order only below about 10 K, if at all, unless other pairs of spins couple more strongly.", "The crystal lies 66 meV per atom above another structure of this formula, a measured one (COD 9001660) in space group I4_1/amd.", "The magnetic order is undecided, since the lowest states are too close to rank with confidence. One of them has opposed spins and no net moment, and the values are for another.", "This is the lowest state found from seven collinear starts. The list's distances and energies, per Yb, are from rougher runs with fewer k-points, on the structure relaxed from parallel spins. The gap depends on the order: in r²SCAN and on the same k-points, another state, with opposed spins and no net moment, has a gap that is 0.06 eV wider. The list leaves out further states, from +0.4 up."]}}